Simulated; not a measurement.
{"formula": "Ta3Nb3B4", "space_group": "Amm2", "property": "plasma frequency and Fermi velocity", "method": {"name": "r²SCAN", "program": "The DFT code and BoltzTraP2 26.3.1", "known_error": "In our tests on 28 metals, its plasma frequencies missed the measured ones by 13% in the median and were mostly too high, most of all in the magnets Fe and FeSn, at 1.7 and 2.6 times the measured."}, "notes": ["BoltzTraP2 interpolated the bands from 1792 irreducible k-points. The sums over the Fermi surface are at 300 K, without spin–orbit coupling. The plasma frequency is Drude's, unscreened. All electrons are taken to have one mean free path λ, which isn't calculated. Correlations that make electrons heavier are left out."], "values": {"plasma_frequency_eV": 4.66, "rms_fermi_velocity_1e5_m_per_s": 6.5, "resistivity_times_mean_free_path_1e-16_ohm_m2": 15.3, "lowest_plasma_frequency_eV": 4.25, "highest_plasma_frequency_eV": 5.39, "resistivity_times_mean_free_path_along_best_axis_1e-16_ohm_m2": 11.8, "resistivity_times_mean_free_path_along_worst_axis_1e-16_ohm_m2": 18.0}, "structure": {"cell": {"a": 3.282, "b": 8.746, "c": 8.784}, "sites": [["Ta", "2a", 0, 0, 0], ["Ta", "4d", 0, 0.178, 0.3214], ["Nb", "2a", 0, 0, 0.6433], ["Nb", "4e", 0.5, 0.2492, 0.5717], ["B", "2b", 0.5, 0, 0.2142], ["B", "2b", 0.5, 0, 0.4265], ["B", "4e", 0.5, 0.1069, 0.8231]], "relaxed_in": "r²SCAN", "starting_structure": "a calculated one from the Alexandria database"}, "ground_state": {"method": "r²SCAN", "program": "dft", "energy_above_hull_meV_per_atom": 5, "magnetic_order": "none"}, "notes_on_the_results": {"notes": ["The plasma frequency is 5.39 eV along a, 4.26 along c and 4.25 along b, with a root mean square of 4.66. On their own k-mesh, these sums have 0.25 states per eV and atom at the Fermi level.", "The resistivity times λ is 11.8 × 10⁻¹⁶ Ω m² along a, 17.9 along b and 18.0 along c, with a harmonic mean of 15.3."]}, "run_times": {"this_property": ["r²SCAN single point with band energies (10 atoms, 350 k-points, bands at 105 k-points): 34 s on 4 vCPUs (AMD EPYC).", "r²SCAN single point with band energies, 6 runs (10 atoms, 350 k-points): from 13 s (bands at 275 k-points) to 42 s (bands at 1,792 k-points) on 16 vCPUs (AMD EPYC), summing to 2.0 min.", "BoltzTraP2, band interpolation and Boltzmann transport, 4 runs (10 atoms): from 6 s (4 bands, 105 irreducible k-points) to 34 s (6 bands, 1,792 irreducible k-points) on 4 vCPUs (AMD EPYC), summing to 60 s.", "Together these used 39 vCPU-minutes."]}}